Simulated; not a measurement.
{"material": "amorphous B₀.₈Sc₀.₂O₁.₅ on Ge", "family": "amorphous insulators on silicon, germanium and other cubic channels", "design": {"channel": "Ge", "host": "B", "guest": "Sc", "share": 0.2, "nitrogen": 0}, "what": "one periodic stack of amorphous B₀.₈Sc₀.₂O₁.₅ and Ge(001), with two interfaces", "formula": "Sc12B48Ge88O106", "method": "A stack is periodic, with two abrupt interfaces on Ge(001), and has no native oxide, interlayer, hydrogen or fixed charge. The insulator has just enough extra anions to take the electrons of the faces' cut bonds. The insulator was melted and quenched between the faces by the learned potential PET-MAD, with every mass set to 25 u, under restraints that keep the channel whole, its back bonds free of anions, the anions apart and the film unpolarised. Then r²SCAN relaxed it for up to about eight steps at one k-point, with the channel's inner planes held, and lined up the two sides by the potentials at their atoms. The insulator's edges are medians over 6 cells of the glass alone, which PET-MAD quenched and r²SCAN relaxed. They are from PBE0 with 1/ε∞ of exact exchange, in one snapshot of PET-MAD's zero-point and 300 K vibrations. The channel's edges are HSE06's at r²SCAN's lattice, with the valence edge raised as spin–orbit coupling raises r²SCAN's. The code is our DFT code, but for the channel's lattice and spin–orbit shift and the glass's ε∞, which are VASP's.", "check_against_measurements": {"summary": "This method failed its check, against internal photoemission from one group on 12 channels and photoemission from seven groups on silicon. Between channels, a change in the insulator's conduction edge over the channel's valence edge was 0.68 eV off (root mean square), where 0.5 was allowed and predicting no change gives 0.70. A change of insulator was 0.69 eV off for electrons, against 0.64, and 0.87 for holes, against 0.92. Without silica, both were about twice as far off as predicting no change. Against internal photoemission, the conduction edges of insulators other than silica lay 0.5 eV too low on silicon, on average, and 0.5 eV too high on germanium. Barriers for holes were 0.7 eV too high on average, and Al₂O₃'s and HfO₂'s on silicon 0.9 to 2.3 eV too high. Nine of the alloy channels weren't compared, SiGe among them. The channel's gap, which the barrier for electrons subtracts, is unchecked, as are the density, the permittivity and the bonds.", "properties": {}}, "caveats": ["The potential feels no long-range field, and it sets where the ions near the interface end up, and so the interface's dipole. Melting eight pairs again in r²SCAN moved their mean barriers by up to 0.7 eV, and the standard errors leave that out.", "A stack has a gap if r²SCAN gives it over 0.3 eV at its one k-point. The others are averaged in, and the mean is unsound if they are the majority.", "By our own rule, a cell is partly crystallised if its cations' strongest Bragg peak is over half a perfect crystal's. Glassy ones have 0.15 to 0.4 of it, and some lie between.", "The hybrid's gaps of these glasses can miss those of real films by about 2 eV either way. Silica's is 9.9 eV against a measured 8.9 (Afanas'ev and Stesmans, 2000)."], "this_stack": {"electron_barrier_ev": 3.35, "hole_barrier_ev": 4.815, "r2scan_gap_at_one_k_point_ev": 0.69}, "mean_of_all_stacks": {"electron_barrier_ev": 4.499, "hole_barrier_ev": 3.667, "percent_with_a_gap": 80.0}, "partly_crystallised": false, "strongest_bragg_peak_of_the_cations": 0.143, "mean_atom_of_the_channel_faces": {"bonds_to_insulator_anions": 2.062, "bonds_to_insulator_cations": 0.0, "bonds_along_the_face": 0.0, "share_with_under_four_bonds": 0.0}, "largest_force_left_ev_angstrom": 0.249, "quench_ps": 14.1, "structure_from_learned_potential": {"lattice_angstrom": [[11.361, 0.0, 0.0], [0.0, 11.361, 0.0], [0.0, 0.0, 32.851]], "sites_fractional": [["Ge", 0.0033, 0.0155, 0.4341], ["Ge", 0.2872, 0.2767, 0.4355], ["Ge", 0.986, 0.4654, 0.435], ["Ge", 0.2638, 0.7599, 0.4372], ["Ge", 0.4757, 0.9628, 0.4363], ["Ge", 0.7536, 0.2879, 0.4476], ["Ge", 0.4855, 0.4934, 0.4348], ["Ge", 0.7463, 0.7368, 0.4333], ["Ge", 0.1319, 0.3668, 0.3907], ["Ge", 0.3789, 0.1193, 0.3933], ["Ge", 0.122, 0.8743, 0.393], ["Ge", 0.3707, 0.6257, 0.3904], ["Ge", 0.6286, 0.3786, 0.3926], ["Ge", 0.862, 0.1386, 0.394], ["Ge", 0.6203, 0.8657, 0.3905], ["Ge", 0.8759, 0.6106, 0.3915], ["Ge", 0.9992, 0.2447, 0.3477], ["Ge", 0.2483, 0.9993, 0.3483], ["Ge", 0.9993, 0.7466, 0.3489], ["Ge", 0.2475, 0.5, 0.3472], ["Ge", 0.5029, 0.2476, 0.349], ["Ge", 0.7498, 0.0005, 0.3492], ["Ge", 0.4969, 0.7462, 0.3464], ["Ge", 0.7488, 0.4979, 0.3465], ["Ge", 0.125, 0.125, 0.3026], ["Ge", 0.375, 0.375, 0.3026], ["Ge", 0.125, 0.625, 0.3026], ["Ge", 0.375, 0.875, 0.3026], ["Ge", 0.625, 0.125, 0.3026], ["Ge", 0.875, 0.375, 0.3026], ["Ge", 0.625, 0.625, 0.3026], ["Ge", 0.875, 0.875, 0.3026], ["Ge", 0.0, 0.0, 0.2594], ["Ge", 0.25, 0.25, 0.2594], ["Ge", 0.0, 0.5, 0.2594], ["Ge", 0.25, 0.75, 0.2594], ["Ge", 0.5, 0.0, 0.2594], ["Ge", 0.75, 0.25, 0.2594], ["Ge", 0.5, 0.5, 0.2594], ["Ge", 0.75, 0.75, 0.2594], ["Ge", 0.125, 0.375, 0.2161], ["Ge", 0.375, 0.125, 0.2161], ["Ge", 0.125, 0.875, 0.2161], ["Ge", 0.375, 0.625, 0.2161], ["Ge", 0.625, 0.375, 0.2161], ["Ge", 0.875, 0.125, 0.2161], ["Ge", 0.625, 0.875, 0.2161], ["Ge", 0.875, 0.625, 0.2161], ["Ge", 0.0, 0.25, 0.1729], ["Ge", 0.25, 0.0, 0.1729], ["Ge", 0.0, 0.75, 0.1729], ["Ge", 0.25, 0.5, 0.1729], ["Ge", 0.5, 0.25, 0.1729], ["Ge", 0.75, 0.0, 0.1729], ["Ge", 0.5, 0.75, 0.1729], ["Ge", 0.75, 0.5, 0.1729], ["Ge", 0.125, 0.125, 0.1297], ["Ge", 0.375, 0.375, 0.1297], ["Ge", 0.125, 0.625, 0.1297], ["Ge", 0.375, 0.875, 0.1297], ["Ge", 0.625, 0.125, 0.1297], ["Ge", 0.875, 0.375, 0.1297], ["Ge", 0.625, 0.625, 0.1297], ["Ge", 0.875, 0.875, 0.1297], ["Ge", 0.0046, 0.9977, 0.0896], ["Ge", 0.2584, 0.2465, 0.0855], ["Ge", 0.0063, 0.4975, 0.0874], ["Ge", 0.2537, 0.7507, 0.0869], ["Ge", 0.501, 0.9995, 0.0849], ["Ge", 0.7533, 0.2448, 0.0897], ["Ge", 0.505, 0.4948, 0.0868], ["Ge", 0.757, 0.7438, 0.0868], ["Ge", 0.1345, 0.375, 0.0455], ["Ge", 0.3847, 0.1296, 0.0391], ["Ge", 0.1324, 0.8848, 0.0467], ["Ge", 0.3836, 0.6257, 0.0464], ["Ge", 0.6406, 0.3719, 0.0472], ["Ge", 0.8804, 0.1216, 0.0501], ["Ge", 0.6332, 0.8708, 0.0456], ["Ge", 0.8874, 0.6221, 0.0435], ["Ge", 0.0025, 0.2454, 0.009], ["Ge", 0.2596, 0.9973, 0.998], ["Ge", 0.9974, 0.7732, 0.0058], ["Ge", 0.2426, 0.5209, 0.005], ["Ge", 0.53, 0.2488, 0.0009], ["Ge", 0.7799, 0.9828, 0.0064], ["Ge", 0.5306, 0.7246, 0.0055], ["Ge", 0.7949, 0.4608, 0.0065], ["O", 0.7447, 0.1455, 0.755], ["Sc", 0.4368, 0.2751, 0.7688], ["O", 0.0549, 0.5484, 0.4734], ["O", 0.8242, 0.4252, 0.7736], ["B", 0.1606, 0.1912, 0.8036], ["B", 0.7017, 0.8367, 0.8513], ["O", 0.3637, 0.8782, 0.9904], ["O", 0.1014, 0.3653, 0.9123], ["B", 0.2974, 0.9688, 0.9123], ["O", 0.0211, 0.5117, 0.6162], ["O", 0.5912, 0.648, 0.5414], ["O", 0.3675, 0.8261, 0.8374], ["O", 0.669, 0.9079, 0.8183], ["O", 0.6251, 0.1516, 0.9735], ["Sc", 0.455, 0.5769, 0.7149], ["O", 0.5723, 0.3698, 0.5521], ["O", 0.6543, 0.3118, 0.785], ["Sc", 0.1029, 0.3634, 0.6256], ["O", 0.233, 0.0238, 0.9434], ["O", 0.841, 0.8474, 0.4528], ["O", 0.892, 0.8837, 0.9905], ["O", 0.2371, 0.2413, 0.4856], ["B", 0.6719, 0.2385, 0.7528], ["B", 0.1525, 0.7082, 0.9537], ["B", 0.0333, 0.1322, 0.6145], ["O", 0.9255, 0.5774, 0.7397], ["B", 0.6545, 0.7173, 0.5681], ["O", 0.3158, 0.2988, 0.7279], ["B", 0.5746, 0.4662, 0.6444], ["O", 0.896, 0.588, 0.8111], ["O", 0.9493, 0.6353, 0.5637], ["B", 0.8292, 0.9534, 0.7078], ["O", 0.5018, 0.1004, 0.7758], ["Sc", 0.934, 0.1576, 0.757], ["Sc", 0.6602, 0.9908, 0.7659], ["O", 0.8852, 0.9681, 0.7477], ["B", 0.1415, 0.1686, 0.4849], ["O", 0.7004, 0.1401, 0.4617], ["O", 0.0955, 0.1708, 0.6466], ["O", 0.2746, 0.2584, 0.965], ["O", 0.4927, 0.4672, 0.6133], ["O", 0.0662, 0.3603, 0.534], ["O", 0.5115, 0.6461, 0.7745], ["B", 0.9491, 0.8862, 0.7718], ["Sc", 0.1934, 0.1672, 0.6988], ["B", 0.5715, 0.4096, 0.5886], ["O", 0.8942, 0.3563, 0.4584], ["O", 0.6953, 0.6763, 0.4798], ["O", 0.9047, 0.2013, 0.8145], ["O", 0.9115, 0.2502, 0.7072], ["O", 0.1501, 0.6412, 0.9906], ["O", 0.9897, 0.5255, 0.9332], ["O", 0.8669, 0.5993, 0.8801], ["B", 0.6017, 0.6277, 0.5001], ["O", 0.1105, 0.1886, 0.7666], ["O", 0.3056, 0.2164, 0.8832], ["B", 0.0509, 0.881, 0.839], ["O", 0.4761, 0.741, 0.6892], ["O", 0.5816, 0.505, 0.6812], ["O", 0.2475, 0.9617, 0.8755], ["Sc", 0.6277, 0.8018, 0.6575], ["B", 0.9497, 0.577, 0.8479], ["O", 0.2158, 0.3906, 0.5826], ["O", 0.3435, 0.1011, 0.6771], ["O", 0.5081, 0.5193, 0.8331], ["O", 0.8947, 0.989, 0.6762], ["O", 0.9887, 0.9531, 0.4836], ["O", 0.2809, 0.2182, 0.8091], ["B", 0.9788, 0.18, 0.8446], ["B", 0.7158, 0.1322, 0.9464], ["O", 0.6216, 0.6037, 0.9929], ["O", 0.6456, 0.7276, 0.8474], ["B", 0.8374, 0.2697, 0.6765], ["O", 0.9423, 0.1655, 0.8854], ["O", 0.4743, 0.9353, 0.6712], ["O", 0.7346, 0.2074, 0.67], ["O", 0.5799, 0.19, 0.5189], ["B", 0.2622, 0.873, 0.8461], ["B", 0.343, 0.3527, 0.961], ["O", 0.7759, 0.0278, 0.9532], ["O", 0.754, 0.2099, 0.9184], ["O", 0.7641, 0.8696, 0.8831], ["B", 0.4481, 0.0576, 0.67], ["O", 0.335, 0.4762, 0.8704], ["Sc", 0.68, 0.5649, 0.868], ["B", 0.0533, 0.2454, 0.5451], ["B", 0.9387, 0.947, 0.639], ["Sc", 0.1646, 0.1973, 0.9217], ["O", 0.4334, 0.3209, 0.8361], ["O", 0.371, 0.8615, 0.4573], ["O", 0.9821, 0.9328, 0.8079], ["O", 0.4626, 0.353, 0.9682], ["O", 0.3936, 0.3792, 0.4534], ["O", 0.406, 0.9233, 0.92], ["O", 0.1176, 0.1169, 0.4486], ["B", 0.7407, 0.3866, 0.8018], ["O", 0.7699, 0.7456, 0.5622], ["O", 0.665, 0.3944, 0.6219], ["O", 0.0176, 0.2225, 0.5852], ["B", 0.8923, 0.7548, 0.6624], ["B", 0.4122, 0.8433, 0.6904], ["Sc", 0.1902, 0.5258, 0.8962], ["O", 0.4665, 0.4516, 0.7653], ["O", 0.2158, 0.6818, 0.9215], ["B", 0.616, 0.3043, 0.5194], ["B", 0.4232, 0.4384, 0.8485], ["O", 0.1606, 0.842, 0.8267], ["O", 0.3174, 0.0121, 0.7577], ["O", 0.7435, 0.4824, 0.9564], ["B", 0.2534, 0.9539, 0.7261], ["O", 0.5918, 0.2501, 0.7208], ["O", 0.779, 0.7235, 0.6655], ["B", 0.1567, 0.5823, 0.4928], ["O", 0.5178, 0.7868, 0.9564], ["B", 0.9156, 0.8584, 0.4855], ["O", 0.0758, 0.1541, 0.5199], ["B", 0.4981, 0.5374, 0.7911], ["B", 0.3346, 0.247, 0.8466], ["B", 0.8776, 0.7181, 0.5466], ["O", 0.1503, 0.9987, 0.716], ["O", 0.1007, 0.1737, 0.8404], ["O", 0.0762, 0.802, 0.9582], ["O", 0.0499, 0.1635, 0.968], ["O", 0.877, 0.7019, 0.9424], ["B", 0.4287, 0.8643, 0.9548], ["O", 0.863, 0.3544, 0.6469], ["Sc", 0.5117, 0.7913, 0.8104], ["B", 0.6241, 0.1936, 0.6836], ["O", 0.3096, 0.5013, 0.7038], ["B", 0.2676, 0.3908, 0.7043], ["O", 0.6867, 0.3579, 0.4927], ["O", 0.9276, 0.7828, 0.5167], ["O", 0.517, 0.5602, 0.4824], ["B", 0.952, 0.6922, 0.7312], ["O", 0.2922, 0.4668, 0.9567], ["O", 0.3072, 0.8545, 0.7092], ["O", 0.2196, 0.6807, 0.4809], ["B", 0.1643, 0.426, 0.5475], ["O", 0.1983, 0.5243, 0.5264], ["O", 0.7306, 0.4221, 0.8398], ["O", 0.9601, 0.7712, 0.7632], ["O", 0.5952, 0.574, 0.919], ["O", 0.5496, 0.1231, 0.6635], ["B", 0.6072, 0.1162, 0.4867], ["O", 0.8233, 0.4937, 0.5935], ["O", 0.6014, 0.7571, 0.6028], ["O", 0.9336, 0.8302, 0.6318], ["B", 0.6476, 0.5564, 0.9545], ["B", 0.9368, 0.5472, 0.5912], ["O", 0.9794, 0.0257, 0.6112], ["O", 0.715, 0.9221, 0.7097], ["B", 0.8854, 0.5293, 0.7751], ["Sc", 0.895, 0.8707, 0.9206], ["O", 0.8895, 0.3579, 0.9069], ["O", 0.4993, 0.9025, 0.7616], ["O", 0.1736, 0.3524, 0.6825], ["B", 0.9921, 0.4111, 0.9167], ["O", 0.0616, 0.554, 0.8555], ["B", 0.792, 0.4131, 0.6204], ["O", 0.8946, 0.3485, 0.9931], ["O", 0.0107, 0.8753, 0.8769], ["B", 0.4344, 0.0049, 0.765], ["B", 0.8613, 0.2419, 0.9027], ["O", 0.5366, 0.0196, 0.4822], ["B", 0.9086, 0.6099, 0.9204], ["O", 0.9721, 0.7302, 0.6929]]}, "structure_after_r2scan": {"lattice_angstrom": [[11.361, 0.0, 0.0], [0.0, 11.361, 0.0], [0.0, 0.0, 32.851]], "sites_fractional": [["Ge", 0.0072, 0.0227, 0.4282], ["Ge", 0.2869, 0.2811, 0.4305], ["Ge", 0.9844, 0.4727, 0.4295], ["Ge", 0.261, 0.7624, 0.4316], ["Ge", 0.4725, 0.9672, 0.4317], ["Ge", 0.7539, 0.2832, 0.4377], ["Ge", 0.4853, 0.4973, 0.427], ["Ge", 0.7461, 0.7417, 0.4284], ["Ge", 0.1323, 0.3727, 0.3884], ["Ge", 0.3774, 0.1225, 0.3907], ["Ge", 0.1203, 0.8769, 0.3902], ["Ge", 0.3674, 0.629, 0.3864], ["Ge", 0.6282, 0.3821, 0.3883], ["Ge", 0.8639, 0.1397, 0.3911], ["Ge", 0.6193, 0.8705, 0.3884], ["Ge", 0.8732, 0.6136, 0.3882], ["Ge", 0.0007, 0.2478, 0.3463], ["Ge", 0.2489, 0.0002, 0.3464], ["Ge", 0.9988, 0.7478, 0.3468], ["Ge", 0.2474, 0.5004, 0.3444], ["Ge", 0.5027, 0.2491, 0.3468], ["Ge", 0.7507, 0.0021, 0.3474], ["Ge", 0.4982, 0.7483, 0.3444], ["Ge", 0.7489, 0.4995, 0.3436], ["Ge", 0.125, 0.125, 0.3026], ["Ge", 0.375, 0.375, 0.3026], ["Ge", 0.125, 0.625, 0.3026], ["Ge", 0.375, 0.875, 0.3026], ["Ge", 0.625, 0.125, 0.3026], ["Ge", 0.875, 0.375, 0.3026], ["Ge", 0.625, 0.625, 0.3026], ["Ge", 0.875, 0.875, 0.3026], ["Ge", 0.0, 0.0, 0.2594], ["Ge", 0.25, 0.25, 0.2594], ["Ge", 0.0, 0.5, 0.2594], ["Ge", 0.25, 0.75, 0.2594], ["Ge", 0.5, 0.0, 0.2594], ["Ge", 0.75, 0.25, 0.2594], ["Ge", 0.5, 0.5, 0.2594], ["Ge", 0.75, 0.75, 0.2594], ["Ge", 0.125, 0.375, 0.2161], ["Ge", 0.375, 0.125, 0.2161], ["Ge", 0.125, 0.875, 0.2161], ["Ge", 0.375, 0.625, 0.2161], ["Ge", 0.625, 0.375, 0.2161], ["Ge", 0.875, 0.125, 0.2161], ["Ge", 0.625, 0.875, 0.2161], ["Ge", 0.875, 0.625, 0.2161], ["Ge", 0.0, 0.25, 0.1729], ["Ge", 0.25, 0.0, 0.1729], ["Ge", 0.0, 0.75, 0.1729], ["Ge", 0.25, 0.5, 0.1729], ["Ge", 0.5, 0.25, 0.1729], ["Ge", 0.75, 0.0, 0.1729], ["Ge", 0.5, 0.75, 0.1729], ["Ge", 0.75, 0.5, 0.1729], ["Ge", 0.125, 0.125, 0.1297], ["Ge", 0.375, 0.375, 0.1297], ["Ge", 0.125, 0.625, 0.1297], ["Ge", 0.375, 0.875, 0.1297], ["Ge", 0.625, 0.125, 0.1297], ["Ge", 0.875, 0.375, 0.1297], ["Ge", 0.625, 0.625, 0.1297], ["Ge", 0.875, 0.875, 0.1297], ["Ge", 0.999, 0.0022, 0.0883], ["Ge", 0.2517, 0.2509, 0.0855], ["Ge", 0.0005, 0.5017, 0.0861], ["Ge", 0.2485, 0.7539, 0.0854], ["Ge", 0.4956, 0.0026, 0.0849], ["Ge", 0.7492, 0.2475, 0.089], ["Ge", 0.5009, 0.4995, 0.0859], ["Ge", 0.7512, 0.7478, 0.0857], ["Ge", 0.1256, 0.3758, 0.0434], ["Ge", 0.3743, 0.1311, 0.039], ["Ge", 0.1186, 0.8841, 0.0433], ["Ge", 0.3773, 0.6288, 0.043], ["Ge", 0.6347, 0.3735, 0.0456], ["Ge", 0.8727, 0.1249, 0.0468], ["Ge", 0.623, 0.8746, 0.0436], ["Ge", 0.8751, 0.6221, 0.0406], ["Ge", 0.9893, 0.2524, 0.0048], ["Ge", 0.2507, 0.9964, 0.9971], ["Ge", 0.9747, 0.7788, 0.0026], ["Ge", 0.2308, 0.5252, 0.0031], ["Ge", 0.5146, 0.2545, 0.0009], ["Ge", 0.7655, 0.9862, 0.0033], ["Ge", 0.5222, 0.7311, 0.0015], ["Ge", 0.7837, 0.4611, 0.0017], ["O", 0.6934, 0.1481, 0.7452], ["Sc", 0.3929, 0.29, 0.7592], ["O", 0.0473, 0.5686, 0.4662], ["O", 0.7405, 0.4407, 0.7615], ["B", 0.1116, 0.1951, 0.7899], ["B", 0.6514, 0.8526, 0.8438], ["O", 0.3513, 0.8778, 0.9864], ["O", 0.0663, 0.3603, 0.9132], ["B", 0.2655, 0.9608, 0.9103], ["O", 0.9775, 0.5319, 0.607], ["O", 0.5657, 0.6694, 0.5328], ["O", 0.3157, 0.8455, 0.8286], ["O", 0.613, 0.917, 0.8093], ["O", 0.5947, 0.1557, 0.9685], ["Sc", 0.411, 0.5903, 0.7043], ["O", 0.5603, 0.3874, 0.5377], ["O", 0.5979, 0.3045, 0.7806], ["Sc", 0.0525, 0.3817, 0.6199], ["O", 0.2165, 0.0233, 0.9425], ["O", 0.8491, 0.8509, 0.4439], ["O", 0.8588, 0.8735, 0.9828], ["O", 0.2336, 0.2528, 0.4809], ["B", 0.6224, 0.2429, 0.7456], ["B", 0.1193, 0.6966, 0.9488], ["B", 0.9881, 0.1499, 0.6062], ["O", 0.8384, 0.5954, 0.7298], ["B", 0.6174, 0.7442, 0.5605], ["O", 0.2758, 0.3134, 0.7171], ["B", 0.5272, 0.4804, 0.6294], ["O", 0.9103, 0.5267, 0.793], ["O", 0.9049, 0.6562, 0.555], ["B", 0.78, 0.9615, 0.7], ["O", 0.4471, 0.1095, 0.7614], ["Sc", 0.8845, 0.1677, 0.7455], ["Sc", 0.6004, 0.9973, 0.757], ["O", 0.8438, 0.9757, 0.7376], ["B", 0.138, 0.1805, 0.48], ["O", 0.6751, 0.1418, 0.4503], ["O", 0.0457, 0.1918, 0.6387], ["O", 0.2753, 0.2557, 0.9556], ["O", 0.4558, 0.4804, 0.5956], ["O", 0.0451, 0.373, 0.5254], ["O", 0.4606, 0.6626, 0.7635], ["B", 0.8874, 0.8955, 0.7669], ["Sc", 0.1514, 0.1807, 0.6898], ["B", 0.5425, 0.4239, 0.574], ["O", 0.8956, 0.3567, 0.4485], ["O", 0.6918, 0.6908, 0.4759], ["O", 0.8595, 0.2272, 0.8004], ["O", 0.8605, 0.27, 0.6984], ["O", 0.1335, 0.6388, 0.9865], ["O", 0.9581, 0.533, 0.9203], ["O", 0.8587, 0.5885, 0.859], ["B", 0.592, 0.6434, 0.4928], ["O", 0.0648, 0.1938, 0.7521], ["O", 0.2498, 0.2273, 0.8698], ["B", 0.9997, 0.9043, 0.833], ["O", 0.4307, 0.7543, 0.6775], ["O", 0.5278, 0.5203, 0.666], ["O", 0.2054, 0.9669, 0.8749], ["Sc", 0.5832, 0.8198, 0.6481], ["B", 0.9479, 0.5418, 0.8321], ["O", 0.1754, 0.4036, 0.5799], ["O", 0.2977, 0.1185, 0.6631], ["O", 0.4401, 0.5416, 0.8218], ["O", 0.8322, 0.0058, 0.6664], ["O", 0.981, 0.9688, 0.4781], ["O", 0.2313, 0.2232, 0.7957], ["B", 0.9294, 0.1926, 0.831], ["B", 0.6884, 0.1375, 0.9432], ["O", 0.6143, 0.6121, 0.9876], ["O", 0.6016, 0.7396, 0.8412], ["B", 0.7899, 0.2898, 0.6671], ["O", 0.8862, 0.1706, 0.8698], ["O", 0.4295, 0.951, 0.6626], ["O", 0.6869, 0.2305, 0.6592], ["O", 0.5783, 0.1971, 0.5125], ["B", 0.2137, 0.893, 0.8411], ["B", 0.3309, 0.3584, 0.9587], ["O", 0.7509, 0.0339, 0.9499], ["O", 0.7236, 0.2145, 0.9143], ["O", 0.7146, 0.894, 0.874], ["B", 0.4033, 0.0737, 0.6607], ["O", 0.3183, 0.4736, 0.8745], ["Sc", 0.6618, 0.5862, 0.8647], ["B", 0.0314, 0.2584, 0.5372], ["B", 0.8947, 0.9649, 0.6324], ["Sc", 0.1491, 0.1973, 0.9207], ["O", 0.3712, 0.3405, 0.8223], ["O", 0.3686, 0.8632, 0.4502], ["O", 0.9256, 0.9465, 0.8012], ["O", 0.4452, 0.3683, 0.972], ["O", 0.3987, 0.38, 0.446], ["O", 0.3685, 0.9009, 0.9136], ["O", 0.1185, 0.1264, 0.4435], ["B", 0.6714, 0.3985, 0.7931], ["O", 0.7322, 0.7778, 0.5576], ["O", 0.6252, 0.408, 0.6102], ["O", 0.979, 0.2359, 0.575], ["B", 0.8468, 0.7741, 0.6552], ["B", 0.3657, 0.8556, 0.679], ["Sc", 0.1635, 0.5123, 0.895], ["O", 0.434, 0.4646, 0.7532], ["O", 0.1785, 0.6739, 0.915], ["B", 0.6137, 0.3115, 0.5096], ["B", 0.3771, 0.452, 0.8414], ["O", 0.1117, 0.8778, 0.8195], ["O", 0.2638, 0.0242, 0.7412], ["O", 0.722, 0.476, 0.9525], ["B", 0.2002, 0.9618, 0.7104], ["O", 0.5509, 0.2682, 0.7124], ["O", 0.735, 0.7394, 0.6513], ["B", 0.1476, 0.594, 0.4879], ["O", 0.5033, 0.7884, 0.9512], ["B", 0.9041, 0.8777, 0.48], ["O", 0.067, 0.1677, 0.5137], ["B", 0.4474, 0.5527, 0.7802], ["B", 0.2786, 0.2597, 0.8337], ["B", 0.8385, 0.7481, 0.5416], ["O", 0.0992, 0.008, 0.6987], ["O", 0.0492, 0.175, 0.8253], ["O", 0.0318, 0.7801, 0.9514], ["O", 0.0329, 0.1646, 0.9643], ["O", 0.82, 0.6967, 0.9175], ["B", 0.4074, 0.8576, 0.9499], ["O", 0.8222, 0.3712, 0.6367], ["Sc", 0.4597, 0.7981, 0.8042], ["B", 0.5802, 0.2109, 0.6753], ["O", 0.2632, 0.5177, 0.6953], ["B", 0.2217, 0.4069, 0.6962], ["O", 0.6903, 0.3573, 0.4833], ["O", 0.8925, 0.8205, 0.5152], ["O", 0.5158, 0.5717, 0.473], ["B", 0.8754, 0.7084, 0.727], ["O", 0.2693, 0.4657, 0.9539], ["O", 0.256, 0.8632, 0.6942], ["O", 0.22, 0.6854, 0.4762], ["B", 0.1365, 0.4394, 0.5429], ["O", 0.1793, 0.5354, 0.5226], ["O", 0.6627, 0.447, 0.8295], ["O", 0.8796, 0.7771, 0.762], ["O", 0.5783, 0.573, 0.9147], ["O", 0.5067, 0.1376, 0.6562], ["B", 0.595, 0.1208, 0.4802], ["O", 0.7819, 0.5097, 0.5829], ["O", 0.5541, 0.7853, 0.5929], ["O", 0.9025, 0.8474, 0.627], ["B", 0.6323, 0.5566, 0.9505], ["B", 0.8934, 0.5671, 0.582], ["O", 0.9333, 0.0437, 0.604], ["O", 0.6671, 0.925, 0.7031], ["B", 0.8297, 0.5221, 0.763], ["Sc", 0.8439, 0.8733, 0.9134], ["O", 0.8585, 0.3612, 0.897], ["O", 0.4402, 0.9087, 0.7538], ["O", 0.1242, 0.3694, 0.6761], ["B", 0.9585, 0.4109, 0.9117], ["O", 0.0559, 0.5204, 0.845], ["B", 0.7509, 0.4299, 0.6103], ["O", 0.891, 0.359, 0.9842], ["O", 0.9618, 0.8938, 0.8709], ["B", 0.3776, 0.013, 0.7528], ["B", 0.8234, 0.2461, 0.8937], ["O", 0.5237, 0.0238, 0.4788], ["B", 0.8818, 0.6099, 0.9009], ["O", 0.908, 0.7583, 0.6912]]}, "definitions": "The barrier for holes is the channel's valence edge less the insulator's, and that for electrons is the insulator's conduction edge less the channel's. By our own rule, the glass's valence edge passes over one filled level for every 20 anions, which in oxides usually puts it 0.2 to 0.7 eV under the highest, and with nitrogen can put it further. Its conduction edge passes over up to as many empty levels that are spread over fewer than ten atoms.", "run_times": ["r²SCAN and HSE06 on the channel's crystal in our DFT code (8 atoms): 44 s on 16 vCPUs (Intel Xeon).", "melt, quench and vibrations of the glass with PET-MAD, 6 runs (125 atoms): 2,431 to 2,560 s each on 4 vCPUs (AMD EPYC).", "r²SCAN relaxation of the glass in our DFT code, 6 runs (125 atoms): 290 to 943 s each on 16 vCPUs (AMD EPYC).", "levels of the glass in our DFT code, once with HSE06 and twice with dielectric-dependent PBE0, 6 runs (125 atoms): 259 to 428 s each on 16 vCPUs (AMD EPYC, Intel Xeon).", "melt and quench of the insulator on the channel with PET-MAD, 10 runs (254 atoms): 659 to 2,481 s each on 16 vCPUs (AMD EPYC, Intel Xeon).", "r²SCAN relaxation of the stack in our DFT code, 10 runs (254 atoms): 330 to 753 s each on 16 vCPUs (AMD EPYC, Intel Xeon)."]}